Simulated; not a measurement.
{"formula": "Y3Ag2Zn2", "space_group": "C2/m", "property": "orbital make-up of the electronic states", "method": {"name": "r²SCAN, with Löwdin's projections of the states", "program": "our DFT code", "known_error": "In our tests on 61 crystals, our DFT code and VASP agreed within 0.05 eV on a centre and 1 point on a share nine times in ten, but another choice of orbitals often changes a share by 10 to 60% of itself, and typically moves a centre by 0.1 eV, or by 0.3 for an early metal's d and 0.7 for a metal's p."}, "notes": ["Our DFT code projects the states on free atoms' orbitals, made orthogonal by Löwdin's method, and our own script averages over energy, so counts and shares are approximate.", "A shell's centre is the mean energy of the middle 80% of its filled states, over all its element's atoms, and its marks are the means around their 10% and 90% points. Its count includes its share of the bonds, so a formally empty shell has one too.", "In our tests against measurement (in arXiv:1505.05245 and arXiv:2007.11150), r²SCAN put the d states of Zn and Cd 1.6 to 3.2 eV too high.", "Energies are from the Fermi level, and states are counted down to −12 eV, or −17 for Y 4d and Zn 3d. A shell may have gaps between its marks, so its centre is a mean and needn't be a level. Weight in a distant band can pull a mark far out, and the centre too.", "Densities of states are of both spins, and are converged to about 5%, except beside narrow peaks and in dips. Those at the Fermi level are averaged over about 0.1 eV, so beside a steep edge they take in its tail.", "The rest of the states lies in shells that aren't named, such as most elements' outer s, or in no orbital, as between the atoms. Most metals' empty p shells aren't projected on, so their neighbours' counts and shares take in part of that weight.", "The d shell of Y is wide enough to take in part of the neighbours' states, so its weight in the filled states and at the Fermi level can be too high."], "structure": {"cell": {"a": 10.311, "b": 4.767, "c": 6.521, "beta": 103.38}, "sites": [["Y", "2a", 0, 0, 0], ["Y", "4i", 0.3501, 0, 0.27], ["Ag", "4i", 0.3434, 0, 0.7557], ["Zn", "4i", 0.1055, 0, 0.4481]], "relaxed_in": "r²SCAN", "starting_structure": "a calculated one from the Alexandria database"}, "values": {"filled_shells": {"Y 4d": {"electrons_per_atom": 2.3, "centre_eV": -1.73, "lower_mark_eV": -5.2, "upper_mark_eV": -0.2}, "Ag 4d": {"electrons_per_atom": 9.7, "centre_eV": -5.16, "lower_mark_eV": -5.6, "upper_mark_eV": -4.7}, "Zn 3d": {"electrons_per_atom": 9.9, "centre_eV": -7.4, "lower_mark_eV": -7.7, "upper_mark_eV": -7.1}}, "states_at_the_fermi_level_per_eV_per_atom": 0.56, "mean_states_per_eV_per_atom_in_ranges_from_the_fermi_level": {"−1.5 to 0 eV": 0.6, "−0.3 to 0 eV": 0.68, "0 to 0.3 eV": 0.57, "0 to 1.5 eV": 0.7}, "shares_at_the_fermi_level_percent": {"Y 4d": 69, "Ag 4d": 3, "the rest": 28}, "states_at_the_fermi_level_per_eV_per_atom_of_its_element": {"Y 4d": 0.9, "Ag 4d": 0.052, "Zn 3d": 0.009}}, "ground_state": {"method": "r²SCAN", "program": "our DFT code", "energy_above_hull_meV_per_atom": 81, "magnetic_order": "none"}, "notes_on_the_results": {"notes": ["Within 1.5 eV of the Fermi level the density of states, per eV and atom and averaged over about 0.1 eV, is highest (1.13) at +0.70 eV. It stays above half of that from +0.18 to +1.18 eV. Within 1.5 eV of the Fermi level it is lowest (0.50) at −1.15 eV."]}, "run_times": {"this_property": ["Our DFT code, r²SCAN single point with density of states (7 atoms, 384 k-points, 2,475-point k-mesh for the density of states): 44 s on 16 vCPUs (Intel Xeon)."]}}